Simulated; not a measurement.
{"formula": "KGaSnSe4", "space_group": "I222", "property": "relaxed structure and ground state", "method": {"name": "SCAN", "program": "VASP 6.6.1", "in_general": "The crystal is relaxed with density functional theory in VASP, a plane-wave PAW code, using SCAN, a meta-GGA functional, with spin. DFT starts from a learned potential's guess (PET-MAD or PET-OMat) where that lies near the starting structure, and from the starting structure too where the guess goes far. A few collinear magnetic orders are tried wherever a moment survives, and the relaxation keeps the starting symmetry unless such an order lowers it. All this is at 0 K, for perfectly ordered crystals, without zero-point energy, spin–orbit coupling, a Hubbard U or long-range dispersion forces. VASP gives the energies, forces and stresses, and our own optimiser moves the atoms and the cell, with the stress corrected for the finite cutoff.", "caveats": ["The real crystal is tetragonal, of the TlSe type, with Ga and Sn mixed on one site and half its K sites empty. This is an ordered model of it, in I222."]}, "structure": {"cell": {"a": 6.45, "b": 8.254, "c": 8.247}, "sites": [["K", "2a", 0, 0, 0], ["Ga", "2c", 0, 0, 0.5], ["Sn", "2d", 0, 0.5, 0], ["Se", "8k", 0.237, 0.1644, 0.6596]], "relaxed_in": "SCAN", "starting_structure": "a guess, made by ordering the partly filled sites of an entry of the Crystallography Open Database", "before_relaxation": {"space_group": "I222", "cell": {"a": 6.403, "b": 8.186, "c": 8.186}, "sites": [["K", "2a", 0, 0, 0], ["Ga", "2c", 0, 0, 0.5], ["Sn", "2d", 0, 0.5, 0], ["Se", "8k", 0.235, 0.1625, 0.6625]]}}, "values": {"volume_Å3_per_atom": 31.36, "density_g_per_cm3": 4.11, "formation_energy_eV_per_atom": -0.779, "band_gap_eV": 2.03, "least_direct_gap_eV": 2.03, "magnetic_order": "none"}, "notes_on_the_results": {"notes": ["Relaxed KGaSnSe₄: space group I222, 7 atoms in the primitive cell, 31.36 Å³ per atom, 4.11 g/cm³", "Neighbours: K has 8 Se (4 at 3.47 and 4 at 3.50 Å). Ga has 4 Se at 2.43 Å [GaSe₄ tetrahedron, angles 102 to 114°]. Sn has 4 Se at 2.54 Å [SnSe₄ tetrahedron, angles 96 to 118°]. Se has 1 Ga at 2.43 Å, 1 Sn at 2.54 Å (Ga–Se–Sn 81°) and 2 K at 3.47 and 3.50 Å. The shortest Ga–Sn distance is 3.23 Å.", "Formation energy: −0.779 eV per atom, from bcc K (space group Im-3m), α-Ga (space group Cmce), grey Sn (space group Fd-3m) and trigonal Se (space group P3_121).", "Magnetism: no moments survive from a start with parallel spins.", "Band gap (SCAN): 2.03 eV, direct, at the zone-boundary point k = (0, 1, 0). Here k is in the reciprocal axes of the conventional cell."]}, "run_times": {"this_calculation": ["The learned potential PET-MAD, first guess at the structure, which DFT may not use (7 atoms): 12 s on 4 vCPUs (AMD EPYC).", "VASP, SCAN single point, 2 runs (7 atoms): 7.3 min (96 k-points) and 77 min (3×3×3 k-mesh, spin-polarised, light settings) on 4 vCPUs (AMD EPYC).", "The learned potential PET-OMat, finite-difference Hessian to precondition DFT's relaxation (7 atoms): 11 s on 4 vCPUs (AMD EPYC).", "VASP, SCAN relaxation (7 atoms, 3×3×3 k-mesh, 3 steps): 3.5 min on 16 vCPUs (Intel Xeon).", "VASP, SCAN single point with band energies (7 atoms, 45 k-points, bands at 75 k-points): 6.5 min on 16 vCPUs (AMD EPYC).", "Together these used 8.3 vCPU-hours."]}}